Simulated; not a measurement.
{"formula": "Nb3Te", "space_group": "Pm-3n", "property": "phonon-limited electrical resistivity", "method": {"name": "Harmonic phonons and their coupling to the electrons by linear response in r²SCAN, without spin–orbit coupling, and then the Boltzmann equation, whose result our own script scales to the converged plasma energy", "program": "dft", "known_error": "In our tests it gave 0.35 to 1.6 times the measured resistivities of 37 compounds, and typically 0.85 times."}, "notes": ["The mesh of phonons stands for a supercell 16 Å wide. The electrons' smearing of 0.4 eV, with which the phonons were calculated, can hide a weak charge-density wave. For the sums over the Fermi surface, the phonons and their coupling were interpolated onto a much denser mesh.", "The wire is a square one along an edge of the cubic cell, whose walls scatter every electron diffusely. Wires in other directions may differ: in our two tests on cubic metals, they gave up to 7% more in NiAl, and about twice as much in ReO₃.", "In our tests on 20 superconductors, λ in r²SCAN was typically 1.5 times the value inferred from experiment.", "The remaining notes are on the crystal's structure and ground state.", "The measured crystal that matches it was made under high pressure, and may be only metastable at normal pressure."], "caution": "Some of these results are doubtful; see the notes after them.", "structure": {"cell": {"a": 5.269}, "sites": [["Nb", "6c", 0.25, 0, 0.5], ["Te", "2a", 0, 0, 0]], "relaxed_in": "r²SCAN", "starting_structure": "a measured one from the Crystallography Open Database"}, "values": {"resistivity_300K_microohm_cm": 34, "resistivity_rise_300K_percent_per_K": 0.37, "resistivity_77K_microohm_cm": 4.9, "resistivity_of_8nm_wire_along_best_of_three_axes_300K_microohm_cm": 51, "current_weighted_mean_free_path_300K_nm": 4.0, "drude_lifetime_300K_fs": 6.8, "electronic_thermal_conductivity_by_wiedemann_franz_300K_W_per_m_K": 22, "plasma_energy_eV": 4.6, "root_mean_square_fermi_speed_1e6_m_per_s": 0.54, "states_of_both_spins_at_fermi_level_per_eV_per_atom": 0.51, "electron_phonon_coupling_lambda": 0.62, "transport_electron_phonon_coupling": 0.64, "phonon_energy_below_which_half_of_the_transport_coupling_lies_meV": 19, "phonon_energy_below_which_half_of_the_resistivity_at_77K_lies_meV": 18}, "ground_state": {"method": "r²SCAN", "program": "dft", "energy_above_hull_meV_per_atom": 29, "magnetic_order": "none"}, "notes_on_the_results": {"notes": ["In μΩ cm, the resistivity is 1207 times the transport coupling, λ_tr, over the square of the plasma energy in eV, times 0.95 for how fully 300 K excites the phonons, and times 0.97 for the rest: the current favours the states that scatter least, and the bands change within kT of the Fermi level. The rise with temperature and the value at 77 K are by Ziman's formula, which at 77 K lay 10 to 80% above the full Boltzmann equation in our tests.", "The mean free path isn't scaled to the converged plasma energy, and its convergence with the mesh for the Fermi surface wasn't checked. With an eighth of the points on the mesh for the Fermi surface, the resistivity comes out 2% lower, and the wire's differs by 15%. The full mesh's density of states is within 3% of the converged one. The phonons' own mesh wasn't refined. The phonons were calculated directly at none of the wavevectors that would double the primitive cell, so an instability there could be missed."]}, "run_times": {"this_property": ["r²SCAN single point, 2 runs (8 atoms): 5 s (54 k-points) and 10 s (686 k-points) on 4 vCPUs (AMD EPYC).", "r²SCAN relaxation (8 atoms, 256 k-points, 3 steps): 9 s on 4 vCPUs (AMD EPYC).", "r²SCAN DFPT electron–phonon coupling with its ground state, Boltzmann resistivity and Eliashberg equations (8 atoms, 6×6×6 k-mesh, 3×3×3 q-mesh, 16×16×16 fine k- and q-mesh): 26 min on 60 vCPUs (Intel Xeon).", "Together these used 26 vCPU-hours."]}}